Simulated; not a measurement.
{"formula": "ScCu9Sn2", "space_group": "R-3m", "property": "optical response and colour of a metal", "method": {"name": "r²SCAN", "program": "dft", "known_error": "In our tests on 21 metals, its reflectance near 633 nm missed the measured one by 4 percentage points in the median, but by 19 to 28 in copper, TiN and AuAl₂, and in an earlier test by 38 in VN."}, "notes": ["The spectrum is that of independent particles, without local fields or spin–orbit coupling. The free electrons' damping isn't calculated, but taken as 0.1 eV. The transitions between bands are smeared by 0.1 eV, and their lifetimes, which would smooth peaks and dips, are left out.", "A reflectance is a flat surface's at normal incidence, and the colour is that of its mirror reflection in daylight. They and ε are means over polarisations. The film is free-standing and has that mean ε, and the sunlight is AM1.5G. The sphere is far smaller than the wavelength, and a value for a range is a mean over photon energy.", "r²SCAN puts the filled d bands of Cu too high, so any transitions from them begin too low, in a true metal by some tenths of an eV.", "The lowest plasmon is taken as the first energy at which ε₁ rises through zero with an ε₂ under 2, or under 5 if that zero is sharp. The strongest peak of energy loss can lie far higher. Over 8 eV ε₁ often grazes zero, so the plasmon can be many eV wide, and another zero could have counted. Its energy hasn't been tested against measurement.", "The remaining notes are on the crystal's structure and ground state.", "r²SCAN puts grey tin, the reference for Sn, about 0.1 eV per atom too far below white tin, the metal (against the real difference in Mehl et al., arXiv:2010.07168). So a metal's formation energy can be about 0.1 eV too high for each Sn atom, as our fit to measured intermetallics also finds, with a wide scatter. That changes its energy above the hull only where elemental Sn is a competing phase."], "values": {"unscreened_plasma_energy_of_free_electrons_eV": 4.23, "least_unscreened_plasma_energy_over_polarisations_eV": 4.15, "polarisation_of_plasmon_and_onset": "none, as they are those of the mean ε", "lowest_plasmon_eV": 13.58, "interband_onset_eV": null, "reflectance_percent": {"450 nm": 63, "550 nm": 64, "633 nm": 67, "650 nm": 68}, "permittivity_at_633_nm": {"ε1": -12, "ε2": 19}, "interband_ε2": {"0.5 eV": 118, "0.75 eV": 77, "1 eV": 79, "1.25 eV": 43, "1.5 eV": 27, "2 eV": 19, "3 eV": 11, "5 eV": 7.2}, "plasmonic_quality_−ε1/ε2_at_633_nm": 0.63, "colour_CIELAB": {"L*": 84, "a*": 2, "b*": 1, "C*": 2}, "sunlight_absorbed_by_an_opaque_piece_percent": 29, "daylight_through_a_10_nm_film_percent": 23, "width_of_hyperbolic_range_eV": 0.0, "absorption_of_a_small_sphere_in_water_um2_per_um3": {"400 to 700 nm": 15, "700 to 1350 nm": 3.0}, "mean_interband_ε2_from_800_to_2500_nm": 65}, "structure": {"cell": {"a": 4.96, "c": 24.049}, "sites": [["Sc", "3a", 0, 0, 0], ["Cu", "3b", 0, 0, 0.5], ["Cu", "6c", 0, 0, 0.3337], ["Cu", "18h", 0.1653, 0.8347, 0.2504], ["Sn", "6c", 0, 0, 0.138]], "relaxed_in": "r²SCAN", "starting_structure": "a calculated one from the Alexandria database"}, "ground_state": {"method": "r²SCAN", "program": "dft", "energy_above_hull_meV_per_atom": 91, "magnetic_order": "none"}, "notes_on_the_results": {"notes": ["The free electrons' plasma energy is 4.23 eV (4.3 across c and 4.1 along c). With the transitions between bands, the lowest plasmon lies at 13.58 eV, where the mean ε₁ rises through zero and ε₂, with the free electrons' part, is 1.0.", "The mean ε₂ of the transitions between bands is already over 1 at 0.3 eV, the lowest energy that is looked at, so no onset is given. A clear window, in which it stays under 1 just above the plasmon, is looked for only where the plasmon lies under 5 eV.", "The absorption of a small sphere of it in water has no strong, clear peak between 0.5 and 5 eV, but rises to 74 μm² per μm³ by 5 eV. The sphere's plasmon needs ε₁ near −3.5 and a small ε₂.", "From 0.65 eV to 0.95 eV, ε₁ is negative for one polarisation and positive for another. But to count as hyperbolic it has to be larger in size than ε₂ in both, and no such range is 0.05 eV wide. Within that stretch it comes nearest at 0.80 eV, where ε is −40 + 82i across c and 28 + 80i along c."]}, "run_times": {"this_property": ["r²SCAN single point with independent-particle optics (12 atoms, 392 k-points, 165 bands, k·p interpolation between the k-points): 3.5 min on 4 vCPUs (Intel Xeon)."]}}